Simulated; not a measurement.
{"formula": "Tb", "space_group": "P6_3/mmc", "property": "the elastic constants, and the bulk, shear and Young's moduli", "method": {"name": "small strains, starting from the crystal as relaxed in rVV10", "program": "VASP 6.6.1", "run_in": "rVV10", "as_run": ["VASP strained the relaxed crystal, in rVV10."], "in_general": "The cell is strained slightly along each independent direction, its atoms are relaxed, and the elastic constants are read from the stresses, in the ground state's own method and magnetic order. The moduli are Hill's means for a dense polycrystal at 0 K. They say how a perfect crystal gives at first, and nothing of when it yields or breaks. Our DFT code, VASP or ABINIT gives the forces and stresses, and our own scripts fit the constants to them. Outside our DFT code they also relax the atoms, and they correct VASP's stress for its cutoff.", "caveats": ["Our PAW files hold the 4f electrons of Tb in the core, as those of a trivalent ion, so its 4f moments and levels are left out unless a method treats that shell by name."]}, "notes": ["VASP strained the relaxed crystal, in rVV10."], "structure": {"cell": {"a": 3.624, "c": 5.686}, "sites": [["Tb", "2c", "1/3", "2/3", 0.25]], "relaxed_in": "rVV10", "starting_structure": "a measured one from the Crystallography Open Database"}, "values": {"bulk_modulus_in_GPa": 42, "shear_modulus_in_GPa": 24, "Young's_modulus_in_GPa": 60}, "notes_on_the_results": {"notes": ["Elastic constants in GPa (atoms relaxed under strains of about 2%, x along a and y in the plane of a and b): C₁₁ = 72.0, C₁₂ = 23.5, C₁₃ = 25.6, C₃₃ = 85.7, C₄₄ = 22.1.", "A polycrystal, by Hill's mean: bulk modulus 41.9 GPa, shear modulus 24.0 GPa, Young's modulus 60.4 GPa, Poisson's ratio 0.26."]}, "run_times": {"this_calculation": ["The learned potential PET-OMat, finite-difference Hessian to precondition DFT's relaxation, 4 runs (2 atoms): 1 to 15 s each on 4 vCPUs (Intel Xeon), summing to 32 s.", "VASP, rVV10 relaxation in a fixed cell for the elastic constants, 4 runs (2 atoms, 7,935 k-points): from 65 s (1 step) to 7.8 min (3 steps) on 16 vCPUs, summing to 17 min.", "Together these used 4.5 vCPU-hours."]}}